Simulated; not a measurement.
{"formula": "Pd12ZnAl3", "space_group": "P4/mmm", "property": "electric field gradients and quadrupole couplings", "method": {"name": "r²SCAN", "program": "our DFT code", "known_error": "In our tests on 74 crystals, 83 quadrupole couplings of various elements lay typically 10% from the measured ones, and within 25% four times in five, though small ones can be far off."}, "notes": ["The gradients are for atoms at rest. Vzz is the tensor's principal value of largest size. A coupling is the size of eQVzz/h, for the isotope's tabulated quadrupole moment Q (Stone, IAEA, INDC(NDS)-0833, 2021). A site's number counts its element's sites in the structure's order."], "caution": "Some of these results are doubtful; see the notes after them.", "structure": {"cell": {"a": 3.873, "c": 15.483}, "sites": [["Pd", "1a", 0, 0, 0], ["Pd", "1b", 0, 0, 0.5], ["Pd", "2g", 0, 0, 0.2509], ["Pd", "4i", 0, 0.5, 0.1264], ["Pd", "4i", 0, 0.5, 0.3751], ["Zn", "1c", 0.5, 0.5, 0], ["Al", "1d", 0.5, 0.5, 0.5], ["Al", "2h", 0.5, 0.5, 0.2486]], "relaxed_in": "r²SCAN", "starting_structure": "a calculated one from the Alexandria database"}, "values": {"sites": {"Pd1": {"Vzz_1e21_V_per_m2": -0.93, "asymmetry": 0.0, "isotope": "105Pd", "quadrupole_coupling_size_MHz": 14.9, "highest_NQR_line_MHz": 4.46}, "Pd2": {"Vzz_1e21_V_per_m2": -4.49, "asymmetry": 0.0, "isotope": "105Pd", "quadrupole_coupling_size_MHz": 71.7, "highest_NQR_line_MHz": 21.5}, "Pd3": {"Vzz_1e21_V_per_m2": -3.96, "asymmetry": 0.0, "isotope": "105Pd", "quadrupole_coupling_size_MHz": 63.3, "highest_NQR_line_MHz": 19.0}, "Pd4": {"Vzz_1e21_V_per_m2": -2.43, "asymmetry": 0.11, "isotope": "105Pd", "quadrupole_coupling_size_MHz": 38.8, "highest_NQR_line_MHz": 11.6}, "Pd5": {"Vzz_1e21_V_per_m2": -4.51, "asymmetry": 0.06, "isotope": "105Pd", "quadrupole_coupling_size_MHz": 72.0, "highest_NQR_line_MHz": 21.6}, "Zn": {"Vzz_1e21_V_per_m2": 0.47, "asymmetry": 0.0, "isotope": "67Zn", "quadrupole_coupling_size_MHz": 1.4, "highest_NQR_line_MHz": 0.42}, "Al1": {"Vzz_1e21_V_per_m2": -0.01}, "Al2": {"Vzz_1e21_V_per_m2": -0.12, "asymmetry": 0.0, "Vzz_axis": "along c", "isotope": "27Al", "quadrupole_coupling_size_MHz": 0.409, "highest_NQR_line_MHz": 0.123}}}, "ground_state": {"method": "r²SCAN", "program": "our DFT code", "energy_above_hull_meV_per_atom": 54, "magnetic_order": "none"}, "notes_on_the_results": {"notes": ["By Löwdin's projections, Al1's p orbital along the axis of Vzz holds 0.68 electrons, and the two across it 0.68 each on average; Al2's p orbital along the axis of Vzz holds 0.71 electrons, and the two across it 0.68 each on average. These counts move charge from anions to cations, so they compare only between sites with like neighbours, and to about 0.03 electron. In our tests an imbalance of under 0.2 electron followed the gradient poorly.", "The gradient at Pd1, Pd2, Pd3, Pd4 and Pd5 is what is left of large parts that cancel. In our repeats of gradients over 0.3 × 10²¹ V/m² that passed our other checks, our DFT code's and VASP's sizes differed by over a quarter at 3 of 36 sites of Pd and 12 of 55 of Pt.", "At Pd1, Pd2, Pd3, Pd4, Pd5 and Zn, a coarser mesh of k-points may change the gradient by up to a quarter, or by 0.04 × 10²¹ V/m² where it is small.", "At Al1 the asymmetry comes out as 0.00, with Vzz along c, and 27Al's coupling and highest NQR line as 0.043 and 0.013 MHz. Only Vzz is given as a value, and it shows only that the gradient is near zero, since in a metal so small a one may be mostly the k-mesh's noise."]}, "run_times": {"this_property": ["Our DFT code, r²SCAN single point with electric field gradients (16 atoms, 864 k-points): 20 s on 16 vCPUs (Intel Xeon).", "Our DFT code, r²SCAN single point with electric field gradients (16 atoms, 392 k-points): 46 s on 4 vCPUs (Intel Xeon).", "Our DFT code, r²SCAN single point (16 atoms, 864 k-points): 30 s on 16 vCPUs (Intel Xeon).", "Together these used 16 vCPU-minutes."]}}